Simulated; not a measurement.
{"material": "amorphous In₁₇Se₈₃", "nominal_atomic_percent": {"In": 17.0, "Se": 83.0}, "how_its_cells_were_made": "A learned potential (a NEP) cooled 6 melts of about 100 atoms (starting temperature 1200 K) at 0.7 to 2.1 K/ps, under 0.3 GPa, and another, PET-MAD, annealed them. VASP, in r²SCAN+rVV10 without spin, then relaxed each glass's atoms and volume at 0 K. The melts were cooled under a load, which was chosen to bring six trial glasses near their measured densities. So fast a quench leaves more disorder than a real glass has, and the composition may really crystallise or unmix.", "cell": "Number 2 of 6. One cell's values scatter about the glass's.", "atoms_in_the_cell": {"In": 16, "Se": 81}, "structure": {"method": "A learned potential's quench, last relaxed in r²SCAN+rVV10 by our DFT code.", "cubic_cell_side_angstrom": 14.079, "positions_angstrom": {"In": [[3.52, 9.26, 9.68], [4.69, 0.43, 6.06], [13.21, 4.6, 6.22], [10.88, 10.58, 12.34], [5.43, 7.94, 6.73], [10.92, 4.06, 9.34], [7.54, 8.52, 0.31], [1.4, 7.53, 6.39], [7.4, 10.87, 11.06], [0.32, 10.4, 11.19], [11.46, 12.04, 9.21], [8.1, 7.06, 3.82], [12.97, 13.84, 12.19], [3.21, 10.74, 6.32], [3.0, 4.06, 5.95], [3.53, 9.4, 13.21]], "Se": [[5.23, 4.92, 4.84], [4.42, 6.73, 8.88], [11.65, 1.53, 13.64], [13.32, 13.77, 9.68], [10.33, 5.93, 1.24], [13.49, 3.71, 9.93], [2.49, 11.8, 10.7], [5.49, 8.91, 11.54], [13.37, 2.05, 4.95], [2.22, 10.46, 2.26], [6.89, 6.44, 1.61], [12.73, 5.73, 1.39], [4.88, 2.13, 3.33], [11.78, 12.41, 2.67], [12.11, 7.57, 4.39], [9.75, 12.6, 11.13], [13.68, 7.09, 13.89], [0.42, 3.01, 7.92], [11.29, 7.77, 6.55], [1.89, 3.16, 1.55], [13.71, 9.43, 4.8], [9.54, 11.72, 0.71], [2.47, 5.63, 8.14], [13.75, 13.91, 2.2], [3.09, 13.4, 7.89], [10.54, 4.4, 6.6], [10.6, 11.76, 6.78], [10.25, 13.82, 3.54], [7.82, 1.74, 9.03], [9.99, 6.44, 9.74], [5.87, 12.83, 10.04], [1.61, 12.19, 4.81], [5.04, 0.28, 1.8], [9.88, 2.25, 5.9], [7.38, 14.08, 6.11], [4.1, 5.55, 13.71], [4.85, 2.6, 7.6], [13.19, 11.46, 13.37], [6.03, 10.57, 0.95], [7.79, 7.06, 6.37], [1.69, 8.22, 11.67], [5.32, 10.37, 7.83], [7.15, 12.38, 4.53], [6.72, 3.02, 0.31], [2.54, 5.39, 1.43], [1.43, 9.69, 8.02], [4.78, 12.33, 4.36], [12.71, 1.8, 2.67], [3.55, 8.39, 5.01], [4.92, 1.47, 13.87], [2.79, 1.67, 4.54], [0.45, 2.93, 13.77], [13.11, 6.79, 7.78], [11.79, 0.99, 6.36], [1.04, 5.42, 4.64], [12.99, 6.03, 11.78], [8.91, 1.07, 1.89], [8.98, 9.53, 3.83], [7.72, 5.85, 9.69], [3.97, 3.08, 11.16], [9.52, 0.46, 13.83], [10.13, 5.32, 3.52], [7.06, 5.62, 11.91], [0.0, 9.79, 2.45], [8.36, 11.28, 7.35], [3.48, 8.57, 1.57], [3.06, 11.96, 12.98], [8.57, 9.63, 8.95], [12.18, 9.64, 10.1], [6.42, 4.19, 6.77], [6.65, 0.78, 10.87], [8.03, 3.48, 12.55], [9.79, 9.46, 1.64], [9.03, 8.72, 12.27], [1.14, 13.69, 6.61], [1.43, 0.92, 12.93], [2.28, 1.54, 10.76], [7.33, 12.01, 13.72], [11.65, 4.35, 12.48], [10.07, 1.67, 9.76], [2.95, 5.15, 11.72]]}}, "density": {"method": "The volume that VASP's r²SCAN+rVV10 gave after the learned potential's quench.", "known_error": "It was about 4% under the measured density in 32 chalcogenide glasses and films.", "g_per_cm3": 4.9}, "thermal_conductivity": {"method": "Calculated by the harmonic theory of Allen and Feldman, in r²SCAN+rVV10 without spin, by our plane-wave PAW DFT code. That relaxed the cell's atoms again at its volume, to 0.003 eV/Å, and found its force constants by perturbation theory, at 300 eV and Γ. They were interpolated to 4×4×4 wavevectors. The long-ranged forces of the Born charges are left out in this cell, where the filled and empty levels at that k-point, which may be a defect's, lie within 0.5 eV, and the levels there are smeared by 0.05 eV. A mode's diffusivity sums its couplings to the others by the heat flux, and we gave that sum's delta function a Gaussian's standard deviation of 0.36 meV, which is four spacings of the lower half of the modes. The modes have Bose–Einstein statistics, and the structure is frozen at every temperature. Anharmonicity, the long free paths of sound waves, any electrons' heat and a film's interfaces are left out.", "known_error": "It usually reads low, and it failed its check on changes. For about 35 chalcogenide glasses and films at room temperature, it gave a median of about 0.75 of the measured value, and 0.6 to 1.15 for eight in ten. Most bulk selenides read about 0.7, as did Ge₂Sb₂Te₅, the best-measured film, while one laboratory's films and two Te-rich glasses mostly read high. It followed the changes among bulk Ge–Ga–Se glasses, but among like tellurides it did worse than assuming none. Other temperatures are unchecked, and many such glasses soften or crystallise below 600 K.", "at_300_k_w_per_m_k": 0.144, "along_x_y_and_z_at_300_k_w_per_m_k": [0.15, 0.14, 0.141], "by_temperature_w_per_m_k": {"100 K": 0.134, "150 K": 0.14, "200 K": 0.142, "250 K": 0.143, "300 K": 0.144, "400 K": 0.144, "500 K": 0.145, "600 K": 0.145}}, "notes_on_the_results": {"remarks": ["1 of the 6 melts showed Bragg peaks at first, and ended amorphous only when cooled again, faster."]}, "run_times": ["r²SCAN+rVV10 relaxation, perturbation theory and Allen–Feldman sums in our DFT code (97 atoms): 982 s on 16 vCPUs (AMD EPYC)."]}